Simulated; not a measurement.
{"title": "In in place of Ge, by its depth in Ge(111)-2×2 with adatoms", "sort": "surface segregation", "process": "epitaxy on Ge from the vapour, or its doping, pretreatment or contamination", "equation": "In (deep) + Ge (shallow) → In (shallow) + Ge (deep)", "surface": "Ge(111)-2×2 with adatoms: one adatom over a second-layer atom (the T4 site) and one rest atom in each 2×2 unit, as a model of the clean face's larger reconstruction. It is clean.", "series": [{"series": "surface segregation, as the dopant changes (crystal: Ge; face: (111)-2×2 with adatoms; cover: none)", "what_changes": "the dopant", "here": "In"}, {"series": "surface segregation, as the crystal changes (dopant: In; face: (111)-2×2 with adatoms; cover: none)", "what_changes": "the crystal", "here": "Ge"}, {"series": "surface segregation, as the face changes (dopant: In; crystal: Ge; cover: none)", "what_changes": "the face", "here": "(111)-2×2 with adatoms"}], "method": {"slab": "The slab has 10 atomic layers, and was built at the bulk's r²SCAN+rVV10 lattice constants. Its lowest two layers are held, as is the underside's ending of H. The top's reconstruction and cover were chosen, and weren't tested against others. The dopant was relaxed from the lattice's sites. No other form, such as an interstitial, was searched for. For this record DFT relaxed all but the 36 held atoms of the slab's 135 (InGe₁₂₂H₁₂), in a periodic cell of 13.86 by 13.86 Å at 60° (1.66 nm²) that is 30 Å high.", "dft": "Plane-wave PAW DFT in our DFT code, with a cutoff of 510 eV (around which the plane waves fade out), a 2×2 mesh of k-points shifted from Γ by 0.5 and 0.5 of a step, Gaussian smearing of 0.02 eV and a dipole correction. Structures were converged on r²SCAN+rVV10's own forces, to 0.03 eV/Å unless a doubt says otherwise, by our optimiser, in which a learned potential only chooses the next point. Each energy is then a single point with a search for lower electronic states, magnetic ones included. The values in HSE06-D3(BJ), rev-vdW-DF2 and RPBE are such single points on r²SCAN+rVV10's structures, and not those methods' own minima or saddles. RPBE has no dispersion term, so can put a state that dispersion binds, as it does a large adsorbed molecule, far too high.", "search": "Each slab was relaxed by DFT from the built lattice, with no search for rebuilt forms, so a lower form may exist.", "warnings": "The optimiser's points go through the program's interface for dynamics, which can warn of a trajectory's energy whenever the search jumps to an unrelated structure. A real change of electronic state at a given structure shows against its single point, and is then listed as a doubt."}, "known_errors": ["This sort of step missed our check against measurements. Against 6 measured segregation enthalpies on Si(001) and Ge(001), r²SCAN+rVV10 was off by 0.29 eV on average (53% of their mean size), and too low in 4. On the same structures the error was 0.30 eV (53%) in HSE06-D3(BJ), 0.26 eV (47%) in rev-vdW-DF2, 0.28 eV (51%) in RPBE. Of 9 differences over 0.3 eV between those cases, r²SCAN+rVV10 had the right sign in 8, and was off by 0.39 eV (72%) on average. The references are all one laboratory's, from growth that may not have reached equilibrium, and no compound was checked.", "On our structures, mostly of non-metals, VASP's single points repeated 133 of r²SCAN+rVV10's barriers to 0.008 eV on average (1% of their mean size), and 159 reaction energies to 0.012 eV (1%). A finer k-mesh moved such values by under 0.01 eV on average (under 1%), and by 0.17 eV at most.", "Segregation energies can depend more on the k-mesh than that average, where the dopant gives a carrier. A dopant can also give its carrier to the surface's own states, and its energy then needn't have levelled off by the deep reference's layer.", "Energies are electronic ones, extrapolated to no smearing, with no zero-point, thermal or entropy terms and no spin–orbit coupling. They hold for this slab and coverage, and the slab's size wasn't varied for this case."], "doubts": ["Some of these results are doubtful; see the notes after them."], "values": [{"quantity": "segregation energy to an adatom's place", "definition": "The neutral slab's energy with the In atom there, less that with it in the sixth atomic layer, so it's negative where the shallower site is favoured. There is one In atom to 166 Å² of the face, so neither state is the dilute bulk's. Where a layer has several such sites, the lowest counts. A state whose carrier was spread out was also relaxed from the structure and moments of one in which it's trapped.", "eV": {"r²SCAN+rVV10": -0.91, "HSE06-D3(BJ)": -0.91, "rev-vdW-DF2": -0.91, "RPBE": -1.01}, "agreement": "The slab's 3 methods with dispersion agree on the sign, and span 0.00 eV, or 0% of r²SCAN+rVV10's value. RPBE, without dispersion, has the same sign as r²SCAN+rVV10."}, {"quantity": "segregation energy to the top atomic layer (a site that bears an adatom)", "definition": "As for the value before, at this site.", "eV": {"r²SCAN+rVV10": -0.54, "HSE06-D3(BJ)": -0.64, "rev-vdW-DF2": -0.42, "RPBE": -0.46}, "agreement": "The slab's 3 methods with dispersion agree on the sign, and span 0.22 eV, or 41% of r²SCAN+rVV10's value. RPBE, without dispersion, has the same sign as r²SCAN+rVV10."}, {"quantity": "segregation energy to the top atomic layer (a threefold site)", "definition": "As for the value before, at this site.", "eV": {"r²SCAN+rVV10": 0.03, "HSE06-D3(BJ)": -0.08, "rev-vdW-DF2": 0.3, "RPBE": 0.29}, "agreement": "The slab's 3 methods with dispersion disagree on the sign, and span 0.38 eV."}, {"quantity": "segregation energy to the second atomic layer", "definition": "As for the value before, at this site.", "eV": {"r²SCAN+rVV10": -0.23, "HSE06-D3(BJ)": -0.36, "rev-vdW-DF2": 0.07, "RPBE": 0.05}, "agreement": "The slab's 3 methods with dispersion disagree on the sign, and span 0.43 eV, or 187% of r²SCAN+rVV10's value. RPBE, without dispersion, has the opposite sign to r²SCAN+rVV10."}, {"quantity": "segregation energy to the third atomic layer", "definition": "As for the value before, at this site.", "eV": {"r²SCAN+rVV10": -0.15, "HSE06-D3(BJ)": -0.16, "rev-vdW-DF2": -0.13, "RPBE": -0.15}, "agreement": "The slab's 3 methods with dispersion agree on the sign, and span 0.03 eV, or 20% of r²SCAN+rVV10's value. RPBE, without dispersion, has the same sign as r²SCAN+rVV10."}], "notes": ["In HSE06-D3(BJ) the total moment of 4 of the states doesn't fit the number of electrons, since levels are partly filled over the k-points. A state with a gap may lie lower in that method."], "states": {"about": "All of these are r²SCAN+rVV10's, unless a key names another method. An atom's number is its place in the cell, and a bonded neighbour is any atom within about 1.3 times the sum of the covalent radii, which at a saddle can be a mere contact. Bader's charges are left out where their basins were doubtful, and on a slab with covalent bonds between like atoms, where their signs can mislead. Löwdin's are on another scale, and are too positive by the electrons that their orbitals miss, as their mean shows. Atoms' moments are Hirshfeld's. A slab's gap and edges are those of the whole thin slab at its k-points, surface states and underside included, so they aren't the material's own. Those points omit Γ, so they can overstate even the slab's gap, and serve only to compare states. The dipole is the whole cell's, and is positive where its positive end is on top.", "each": [{"state": "In in an adatom's place", "formula": "InGe₁₂₂H₁₂", "forms_relaxed_by_dft": 2, "bonded_neighbours_Å": {"In134": "Ge6 2.83, Ge2 2.84, Ge4 2.84, Ge16 2.87"}, "loewdin_charges_e": {"In134": 0.2, "mean of all atoms": 0.03}, "gap_eV": {"r²SCAN+rVV10": 0.0, "HSE06-D3(BJ)": 0.0}, "dipole_e_Å": -0.28, "positions_Å": "Ge2 9.27 0.06 21.45; Ge4 12.63 2.01 21.45; Ge6 9.27 3.94 21.45; Ge16 10.40 1.98 20.31; In134 10.39 2.01 23.18"}, {"state": "In in the top atomic layer (a site that bears an adatom)", "formula": "InGe₁₂₂H₁₂", "forms_relaxed_by_dft": 2, "bonded_neighbours_Å": {"In6": "Ge20 2.61, Ge17 2.61, Ge134 2.75, Ge16 2.89"}, "loewdin_charges_e": {"In6": 0.21, "mean of all atoms": 0.03}, "gap_eV": {"r²SCAN+rVV10": 0.0, "HSE06-D3(BJ)": 0.0}, "dipole_e_Å": -0.3, "positions_Å": "In6 9.30 3.89 21.33; Ge16 10.63 1.59 20.20; Ge17 6.75 3.83 20.75; Ge20 10.62 6.07 20.75; Ge134 10.46 1.89 22.82"}, {"state": "In in the top atomic layer (a threefold site)", "formula": "InGe₁₂₂H₁₂", "forms_relaxed_by_dft": 1, "bonded_neighbours_Å": {"In3": "Ge14 2.60, Ge15 2.60, Ge17 2.60"}, "loewdin_charges_e": {"In3": 0.08, "mean of all atoms": 0.03}, "moments_muB": {"cell": 1.0, "In3": 0.53}, "gap_eV": {"r²SCAN+rVV10": 0.43, "HSE06-D3(BJ)": 0.6}, "band_edges_from_the_vacuum_eV": {"r²SCAN+rVV10": {"highest_filled": -4.61, "lowest_empty": -4.18}, "HSE06-D3(BJ)": {"highest_filled": -4.58, "lowest_empty": -3.98}}, "dipole_e_Å": -0.24, "positions_Å": "In3 5.77 2.00 21.97; Ge14 6.93 -0.01 20.79; Ge15 3.45 2.01 20.79; Ge17 6.93 4.02 20.79"}, {"state": "In in the second atomic layer", "formula": "InGe₁₂₂H₁₂", "forms_relaxed_by_dft": 2, "bonded_neighbours_Å": {"In17": "Ge7 2.59, Ge6 2.60, Ge3 2.60, Ge29 2.71"}, "loewdin_charges_e": {"In17": 0.1, "mean of all atoms": 0.03}, "moments_muB": {"cell": 1.0, "Ge3": 0.47, "In17": 0.11}, "gap_eV": {"r²SCAN+rVV10": 0.37, "HSE06-D3(BJ)": 0.65}, "band_edges_from_the_vacuum_eV": {"r²SCAN+rVV10": {"highest_filled": -4.7, "lowest_empty": -4.33}, "HSE06-D3(BJ)": {"highest_filled": -4.75, "lowest_empty": -4.1}}, "dipole_e_Å": -0.24, "positions_Å": "Ge3 5.69 1.87 21.83; Ge6 9.48 3.91 21.48; Ge7 5.56 6.16 21.48; In17 6.92 4.00 21.01; Ge29 6.93 4.00 18.30"}, {"state": "In in the third atomic layer", "formula": "InGe₁₂₂H₁₂", "forms_relaxed_by_dft": 3, "bonded_neighbours_Å": {"In29": "Ge43 2.58, Ge41 2.60, Ge40 2.61, Ge17 2.62"}, "loewdin_charges_e": {"In29": 0.08, "mean of all atoms": 0.03}, "gap_eV": {"r²SCAN+rVV10": 0.0, "HSE06-D3(BJ)": 0.0}, "dipole_e_Å": -0.31, "positions_Å": "Ge17 6.83 3.82 21.04; In29 6.94 4.04 18.43; Ge40 8.03 1.95 17.31; Ge41 4.60 3.93 17.31; Ge43 8.13 6.07 17.40"}, {"state": "In in the sixth atomic layer", "formula": "InGe₁₂₂H₁₂", "forms_relaxed_by_dft": 3, "bonded_neighbours_Å": {"In66": "Ge78 2.56, Ge52 2.56, Ge54 2.56, Ge55 2.57"}, "loewdin_charges_e": {"In66": 0.05, "mean of all atoms": 0.03}, "gap_eV": {"r²SCAN+rVV10": 0.0, "HSE06-D3(BJ)": 0.0}, "dipole_e_Å": -0.21, "positions_Å": "Ge52 7.99 1.92 14.92; Ge54 11.67 4.04 14.92; Ge55 8.03 6.10 15.03; In66 9.23 4.01 14.13; Ge78 9.24 4.00 11.57"}]}, "notes_on_the_results": {"doubts": ["In the deep reference the dopant's carrier is spread out, while with the dopant in some shallower sites it's trapped on one other atom. Those values include that trapping, which a hybrid tends to favour."]}, "run_times": ["r²SCAN+rVV10 relaxation in our DFT code, with the learned potential PET-MAD choosing the steps, 13 runs (135 atoms): 556 to 3,157 s each on 32 vCPUs (AMD EPYC, Intel Xeon).", "r²SCAN+rVV10 single point in our DFT code, with a search for lower electronic states, 13 runs (135 atoms): 243 to 678 s each on 32 vCPUs (AMD EPYC, AMD EPYC 9755, Intel Xeon).", "rev-vdW-DF2 single point in our DFT code, with a search for lower electronic states, 6 runs (135 atoms): 197 to 737 s each on 32 vCPUs (AMD EPYC, Intel Xeon).", "RPBE single point in our DFT code, with a search for lower electronic states, 6 runs (135 atoms): 185 to 868 s each on 32 vCPUs (AMD EPYC, Intel Xeon).", "HSE06-D3(BJ) single point in our DFT code, with a search for lower electronic states, 5 runs (135 atoms): 46 to 51 s each on one H100.", "HSE06-D3(BJ) single point in our DFT code, with a search for lower electronic states (135 atoms): 1,360 s on 60 vCPUs (AMD EPYC)."]}